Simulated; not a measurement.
{"formula": "Nb3Ir", "space_group": "Pm-3n", "property": "barrier to an atom's migration", "of": {"atom": "Nb", "mechanism": "vacancy", "path": "the easiest that leads in all three directions"}, "method": {"name": "r²SCAN in a supercell, on paths from nudged elastic bands in the learned potential PET-MAD", "program": "The DFT code, with UPET 0.3.1 and ASE 3.30 for the paths", "known_error": ""}, "notes": ["The barrier is the least energy, above the lowest form of one isolated vacancy, at which the hops that were found join into one network in three directions. The energy to make the vacancy, its binding to other defects, and zero-point motion are left out.", "The supercell has 64 atoms and repeats every 10.3 Å, with the crystal's lattice held. The vacancy is neutral, since the crystal is a metal.", "The potential's own figures and the size corrections come from structures that the learned potential PET-MAD relaxed and DFT didn't. The potential was trained on r²SCAN.", "Only hops between Nb's own sites were tried, though in an alloy a path through another element's may be lower.", "Each energy has its own size correction, for the strain between the defect and its periodic copies, which the potential finds in a cell of 256 atoms.", "The search follows a limited number of forms and hops, and can miss a lower path.", "Fixed settings of the search for hops, unless a run says otherwise: BFGS relaxes the defect's forms to 0.015 eV/Å or for 150 steps, whichever comes first. Each hop is first relaxed halfway along, in up to 5 of the roomiest ways past the atoms in between. Only hops that may bear on a barrier, and a few more, get a band, by one of those ways. Another way gets one only if its middle lies below that band's top, so a lower way can be missed. A band starts with 5 to 9 images between its ends, and has springs of 1 eV/Å² and the improved tangent. FIRE moves it to 0.3 eV/Å or for 25 steps, and then, with its top image climbing and looser limits for the others, to 0.04 eV/Å or for 80 steps. A band that passes a resting place is split there. A top image that hasn't settled is then moved on its own, by BFGS. A hop is given up if its ends relax to other places, if over 0.12 eV/Å is left on its top image, or if an atom jumps over 2.2 Å between images. In a larger cell BFGS relaxes each form and saddle to 0.01 eV/Å or for 110 steps, with a saddle kept from moving along its unstable mode, or along its band if none is found. It counts as lost there if its fastest atom's distance to one of its 4 nearest neighbours changes by over 0.3 Å. Any band still running 120 minutes into the search is stopped, and so is any relaxation at 180 minutes.", "Fixed settings of the denser bands in PET-MAD: up to 12 hops that still have no saddle, and may decide the easiest path or the barrier that was asked for, get such bands from two starts, and keep the lower. Those have 7 to 35 images between their ends, whatever number the run has set, and springs of 5 eV/Å². FIRE moves them whole for up to 250 steps, and only then do their top images climb, by BFGS. They are given up 220 minutes into the search, and in this potential the search's other two limits on time are 180 minutes longer than usual.", "Fixed settings of DFT's correction of a hop: it takes up to 10 quasi-Newton steps, which start from the potential's force constants and move no atom over 0.2 Å. They end once the next is predicted to change the energy by under 0.02 eV, or 0.06 after the last that is allowed, and that change is added. A saddle whose first forces reach 0.15 eV/Å (rms) is also tested by a step off it, if any step is left.", "The values leave out spin–orbit coupling."], "values": {"barrier_in_all_three_directions_eV": 2.3, "hops_calculated_in_DFT": [{"between": "two Nb sites", "length_Å": 3.15, "direction": "along ⟨211⟩", "saddle_above_the_lowest_form_eV": 2.3}], "neighbours_of_the_moving_atom": {"at_the_limiting_saddle": "2 Ir at 2.55 Å and 3 Nb at 2.63 to 2.70 Å", "nearest_other_atom_there": "Nb at 3.28 Å", "nearest_Ir_there_had_they_not_moved": "2.32 Å", "nearest_Ir_when_it_is_on_its_lattice_site": "4 at 2.88 Å"}, "size_correction_in_the_barrier_eV": 0.09, "by_the_learned_potential_alone": {"barrier_in_all_three_directions_eV": 1.98, "energies_along_the_limiting_hop_without_size_correction_eV": [0.0, 0.5, 1.52, 1.9, 1.49, 0.46, 0.01], "limiting_hop_bows_by_Å": 0.3}}, "structure": {"cell": {"a": 5.149}, "sites": [["Nb", "6c", 0.25, 0, 0.5], ["Ir", "2a", 0, 0, 0]], "relaxed_in": "r²SCAN", "starting_structure": "a measured one from the Crystallography Open Database"}, "ground_state": {"method": "r²SCAN", "program": "dft", "energy_above_hull_meV_per_atom": 0, "magnetic_order": "none"}, "notes_on_the_results": {"notes": ["On the potential's vacancy and saddle, r²SCAN found forces of 0.18 eV/Å (rms). Relaxing them in r²SCAN moved atoms by up to 0.12 Å. That took 2 steps for the vacancy and 2 steps for the saddle.", "Of 2 candidate hops, the potential has a finished band for each. With no correction for the cell's size, it has the limiting hop's top at 1.90 eV. The lowest hop that this calculation left to the potential is one of 2.57 Å along ⟨100⟩, with its top at 0.46 eV.", "The easiest path, which crosses the crystal along ⟨100⟩, or along a like direction in a separate row, takes 0.85 eV without a size correction, by a calculation that rests partly on structures which only the potential relaxed.", "In the supercell the potential has 0.46 eV for the saddle that limits its own easiest path, and on the same structures, with no atom moved, a second potential, PET-OMat, has 0.89 eV."]}, "run_times": {"this_property": ["The learned potential PET-MAD, relaxations and nudged elastic bands for a vacancy's hops, then single points of the smaller cell in PET-OMat (63 atoms, at least 2 paths, minima and saddles relaxed again with 255 atoms): 79 s on 16 vCPUs (AMD EPYC).", "The learned potential PET-MAD, finite-difference Hessian to precondition DFT's steps, 2 runs (63 atoms): 56 to 83 s each on 4 vCPUs (AMD EPYC).", "r²SCAN single point, 3 runs (63 atoms, 54 k-points): 56 s to 1.7 min each on 16 vCPUs (AMD EPYC), summing to 4.0 min.", "r²SCAN single point, 4 runs (63 atoms, 54 k-points): 2.8 to 3.1 min each on 16 vCPUs (AMD EPYC), summing to 12 min.", "Together these used 4.7 vCPU-hours."]}}